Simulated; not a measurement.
{"formula": "Sr2CuNpO6", "space_group": "C2/m", "property": "effective masses", "method": {"name": "r²SCAN without spin–orbit coupling or phonons, as the bare bands' conductivity masses, averaged over each edge's carriers at 300 K", "program": "The DFT code and BoltzTraP2 26.3.1", "known_error": "We have no test on magnets or on bands as narrow as its electrons', whose masses depend strongly on the functional, and whose real carriers often hop as small polarons."}, "notes": ["A carrier's mass is the harmonic mean over directions.", "The distance to the next band is the least at one k-point, among the states within 0.1 eV of the edge.", "The moments are held in their order, which a real crystal may have lost at 300 K. Another order, even of nearly the same energy, can halve or double a heavy mass.", "Values are capped at 50 mₑ. A heavier mass is only rough, and the interpolation's noise can make it far too light.", "In reality an actinide's 5f bands are much changed by spin–orbit coupling and by correlation, which are left out, so the figures for any edge that is made of them are only a rough guide.", "The remaining notes are on the crystal's structure and ground state.", "A partly filled 5f shell has several states in r²SCAN, and a calculation can end in one that is up to 0.1 eV per atom above the lowest, with another gap and another ranking of the magnetic orders.", "The ground state's moments on neptunium are the spins alone, without the orbital moments that spin–orbit coupling brings. The real moments on neptunium, and their order, may be quite different, or they may vanish.", "r²SCAN puts the filled 5f levels of neptunium too high and the empty ones too low, so the real gap may be much wider than r²SCAN's, as it was by 1.5 to 2 eV in our tests of three dioxides.", "r²SCAN can choose the wrong magnetic order, or give one to a crystal that really has none."], "caution": "Some of these results are doubtful; see the notes after them.", "values": {"electron_mass_mₑ": 5.4, "electron_masses_by_direction_mₑ": {"along b": 2.8, "along c": 5.0, "normal to the bc plane": "over 50"}, "electron_density_of_states_mass_mₑ": 7.3, "effective_density_of_conduction_states_at_300_K_per_cm3": 4.9e+20, "distance_to_the_next_conduction_band_of_its_spin_eV": 0.68, "hole_mass_mₑ": 2.3, "hole_masses_by_direction_mₑ": {"along b": 1.3, "along c": 1.8, "normal to the bc plane": "over 50"}, "hole_density_of_states_mass_mₑ": 3.4, "effective_density_of_valence_states_at_300_K_per_cm3": 1.6e+20, "distance_to_the_next_valence_band_of_its_spin_eV": 0.28}, "structure": {"cell": {"a": 10.228, "b": 5.59, "c": 5.674, "beta": 121.77}, "sites": [["Sr", "4i", 0.2553, 0, 0.7776], ["Cu", "2a", 0, 0, 0], ["Np", "2d", 0, 0.5, 0.5], ["O", "4i", 0.2772, 0, 0.3618], ["O", "8j", 0.0455, 0.2423, 0.804]], "relaxed_in": "r²SCAN", "starting_structure": "a calculated one from the Alexandria database"}, "ground_state": {"method": "r²SCAN", "program": "dft", "energy_above_hull_meV_per_atom": 31, "magnetic_order": "antiferromagnetic"}, "notes_on_the_results": {"notes": ["Electrons: 2.80 mₑ along b, 4.96 along c and 18000 normal to the bc plane, with a harmonic mean of 5.37. Their density-of-states mass, with all bands and valleys, is 7.26 mₑ. At the edge's own wavevector, the next band of its spin lies 0.85 eV higher. Among the states within 0.1 eV of the edge, that vertical distance falls to about 0.68 eV.", "Holes: 1.28 mₑ along b, 1.84 along c and 190 normal to the bc plane, with a harmonic mean of 2.25. Their density-of-states mass, with all bands and valleys, is 3.37 mₑ. At the edge's own wavevector, the next band of its spin lies 0.36 eV lower. Among the states within 0.1 eV of the edge, that vertical distance falls to about 0.28 eV.", "The gap of these bands, 1.15 eV, is well under HSE06's, 3.01, so their edges may be other states than the real ones, or have other shapes.", "The magnetic cell is twice as large as the crystal's primitive cell. That folds the bands, so the next band can be the same one, brought from another wavevector."]}, "run_times": {"this_property": ["r²SCAN single point with band energies, 6 runs (20 atoms, 150 k-points, spin-polarised): from 55 s (bands at 1 k-point) to 2.4 min (bands at 291 k-points) on 16 vCPUs (Intel Xeon), summing to 10 min.", "BoltzTraP2, band interpolation and Boltzmann transport (20 atoms, 10 bands, 566 irreducible k-points): 9 s on 4 vCPUs (AMD EPYC).", "Together these used 2.8 vCPU-hours."]}}